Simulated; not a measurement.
{"material": "amorphous SiO₂/largely crystalline HfO₂ with an oxide layer of 75% Sc and 25% Zr", "family": "dipole layers between amorphous silica and largely crystalline hafnia", "design": {"dopant": "Sc", "codopant": "Zr", "share": 25}, "added_cations_1e14_per_cm2": {"Sc": 5.44, "Zr": 1.81}, "method": "Learned potentials made this structure. NEP89 quenched the two films, and PET-MAD relaxed them, and then, with every mass set to 25 u, melted the middle of the stack at 5000 K, held it at 3200 K for 4.5 ps, cooled it to 1400 K in 9 ps and then to 100 K, and relaxed it. r²SCAN at 500 eV (PAW, Γ point, dipole correction) then relaxed it for up to 12 steps, towards 0.12 eV/Å. Atoms tagged 0 stayed where the potentials put them, and those tagged 2 moved as one body. The undoped stacks' and crystalline oxides' values were calculated beforehand in the DFT code, with the same PAW files. A threshold shift is the vacuum step of a blank, which is the same stack with a layer of HfO₂, less this stack's.", "check_against_measurements": "This method missed its check: for six elements, differences between mean shifts were 0.32 V off, where 0.25 was allowed and predicting no change gives 0.44. That supports a large change's direction, and not its size. The other quantities are unchecked. Measured with Sc alone, in other stacks: −0.05 V for a whole film of its oxide, with fixed charge taken out (Adachi et al., ECS Transactions 11(4), 157, 2007). No measured shift was compared for Zr.", "limits": "There is no silicon channel, gate metal or fixed charge, and the layer was put at the interface by hand. The potentials have no explicit long-range electrostatics. PET-MAD's energies favour large dipoles more than r²SCAN's do, so it probably exaggerates differences between layers. The slab's free faces can set its gap. The melt's height is fixed by an assumed volume for each oxide, which the added thickness mostly repeats.", "note": "This is one small glass. Its step scatters from glass to glass by 0.6 to 1.2 V, depending on the layer, so only the mean of many is a prediction. A state's shares are as the DFT code divides it among the atoms, and another division would give other shares.", "zero_of_the_shifts": "The blank only adds HfO₂ to HfO₂, which should shift nothing, yet its vacuum step lies 0.26 ± 0.05 V from that of the stack with no layer, for an unknown cause. So the zero of these shifts is unsure by about that much, and those from the blank were mostly more negative than the measured ones. This layer's mean shift is negative from the blank and positive from the stack with no layer, so the calculation doesn't show which way it moves a threshold.", "threshold_shift_of_all_cells_V": {"mean": -0.124, "standard_error": 0.065, "cells": 127, "mean_from_the_stack_with_no_layer": 0.14}, "r2SCAN": {"vacuum_step_hafnia_less_silica_eV": -2.163, "slab_gap_eV": 4.123, "highest_filled_state_shares": {"Si": 0.02, "O": 0.95, "Hf": 0.0, "Sc": 0.03, "Zr": 0.0}, "lowest_empty_state_shares": {"Si": 0.0, "O": 0.39, "Hf": 0.6, "Sc": 0.01, "Zr": 0.0}, "threshold_shift_V": 0.141, "largest_force_left_eV_per_angstrom": 0.084, "dopants": {"Sc": {"effective_coordination_number": 4.43, "oxygen_bond_angstrom": 2.055, "share_of_its_oxygens_on_Si": 0.58, "share_of_its_oxygens_on_Hf": 0.46}, "Zr": {"effective_coordination_number": 4.66, "oxygen_bond_angstrom": 2.063, "share_of_its_oxygens_on_Si": 0.56, "share_of_its_oxygens_on_Hf": 0.22}}, "Si_O_Si_bridges": 38, "oxygens_on_one_Si": 20, "O_O_bonds": 0}, "structure_from_the_learned_potentials": {"cell_angstrom": [10.5, 10.5, 29.0], "elements": "Si O Si O Si O Si Si O O O Si O Si O O O Si O O O O Si O Si O O O O Si O O O O O O Si Si Si Si Si O O O O O Si O O O O O O O O O Si O O O Si Si O O O Si O Si O O Si Si O O Hf Hf O O Hf O Hf O O O O Hf Hf O Hf O Hf O O Hf O O O O O Hf O Hf O O O O Hf O O O O Hf O O Hf O O Hf Hf O O Hf O Hf Hf O Hf O O O Hf O O O Hf O O O O O O Hf Hf O O O Sc O O Sc O O O O O Sc Zr O Sc Zr O O O Sc Sc", "tags": "010100001111110111111101100110010010111010000111100000100001010011010010121221122121122112221112211121211111221211112211122212121221221222121222111111111111111111111", "positions_angstrom": [[3.743, 9.258, 7.404], [3.954, 3.288, 14.052], [0.996, 9.025, 6.562], [2.036, 2.55, 9.792], [5.669, 6.847, 7.57], [3.729, 0.395, 7.617], [1.188, 6.043, 6.243], [9.689, 3.949, 6.012], [9.004, 9.274, 12.755], [4.275, 2.658, 11.377], [9.292, 2.007, 13.658], [8.747, 1.251, 9.477], [1.65, 7.024, 10.031], [0.574, 2.976, 10.495], [6.398, 7.084, 8.995], [6.566, 9.114, 11.866], [5.672, 1.401, 13.412], [7.628, 5.426, 12.712], [0.305, 4.52, 10.016], [8.491, 0.173, 10.638], [6.378, 6.226, 13.536], [0.836, 2.627, 12.057], [3.985, 4.706, 6.364], [0.647, 0.24, 13.482], [8.702, 10.219, 16.183], [5.349, 4.508, 5.439], [6.988, 3.467, 7.272], [9.538, 2.41, 10.306], [7.343, 0.036, 15.294], [10.188, 5.199, 8.677], [9.614, 4.097, 7.639], [0.845, 8.174, 13.485], [8.946, 6.193, 8.962], [3.477, 3.138, 6.603], [1.822, 5.559, 12.19], [4.702, 2.614, 8.684], [4.229, 2.072, 12.911], [8.082, 9.327, 11.416], [3.602, 3.138, 9.954], [4.295, 1.884, 7.3], [0.386, 1.934, 13.454], [2.595, 9.152, 6.255], [4.532, 5.652, 7.615], [8.241, 4.316, 5.306], [0.747, 9.041, 8.173], [3.349, 4.755, 10.085], [2.677, 6.05, 10.89], [8.471, 8.157, 10.378], [9.139, 5.711, 13.207], [8.18, 1.117, 6.268], [0.695, 7.567, 5.896], [9.844, 1.242, 8.277], [0.072, 10.287, 6.074], [0.232, 5.026, 5.425], [1.731, 9.519, 10.788], [2.716, 5.594, 5.839], [6.854, 4.629, 6.121], [5.634, 1.477, 6.488], [7.288, 1.22, 8.679], [7.099, 3.888, 12.943], [9.772, 1.103, 6.626], [10.249, 9.35, 13.75], [5.046, 8.304, 7.067], [3.22, 8.6, 8.797], [7.35, 5.916, 11.158], [7.767, 6.81, 9.856], [6.85, 6.189, 6.631], [1.745, 8.572, 9.477], [0.929, 5.877, 7.854], [10.278, 2.436, 5.828], [2.2, 10.215, 16.9], [7.044, 1.832, 7.183], [1.174, 2.795, 14.57], [2.968, 3.109, 21.681], [5.185, 1.389, 18.231], [1.72, 6.601, 23.267], [5.823, 4.856, 23.691], [4.73, 0.962, 16.227], [2.386, 10.165, 19.736], [0.573, 4.852, 23.694], [1.72, 3.104, 23.267], [4.004, 1.386, 19.967], [8.218, 3.103, 21.682], [6.806, 4.808, 19.753], [9.312, 3.332, 18.094], [9.631, 8.351, 22.163], [6.97, 3.104, 23.268], [8.677, 9.468, 17.649], [2.675, 3.185, 19.542], [0.575, 8.352, 23.688], [4.382, 8.356, 22.163], [5.497, 10.105, 21.878], [4.105, 4.832, 19.94], [5.267, 4.818, 18.239], [0.903, 10.064, 17.988], [0.575, 1.354, 23.69], [8.217, 6.607, 21.681], [9.369, 1.152, 16.468], [9.222, 6.538, 18.065], [5.292, 8.282, 18.306], [3.016, 4.857, 23.64], [7.844, 6.572, 19.568], [0.246, 6.6, 21.878], [3.802, 3.127, 17.872], [4.015, 8.394, 20.009], [6.749, 3.464, 15.478], [7.814, 10.086, 19.525], [1.439, 8.37, 19.84], [0.248, 3.104, 21.877], [2.966, 10.103, 21.68], [5.058, 8.446, 16.26], [9.632, 4.852, 22.164], [1.526, 4.902, 19.808], [3.835, 6.702, 18.065], [2.546, 3.519, 15.791], [6.762, 8.309, 19.802], [8.267, 1.357, 23.639], [1.718, 10.102, 23.265], [0.122, 1.712, 17.916], [1.479, 1.537, 19.562], [1.282, 3.515, 17.59], [9.632, 1.354, 22.164], [5.824, 1.354, 23.693], [6.968, 6.605, 23.266], [7.868, 3.041, 19.534], [3.017, 8.354, 23.638], [2.582, 6.716, 19.63], [3.016, 1.356, 23.633], [9.317, 1.212, 19.652], [8.264, 4.855, 23.636], [4.382, 4.855, 22.164], [9.344, 4.91, 20.09], [8.267, 8.354, 23.64], [8.216, 10.105, 21.682], [10.498, 4.994, 18.432], [5.496, 3.104, 21.879], [2.967, 6.604, 21.681], [5.825, 8.357, 23.69], [9.278, 8.402, 20.021], [0.244, 10.103, 21.878], [6.371, 6.548, 18.023], [4.384, 1.354, 22.162], [6.97, 10.104, 23.268], [5.496, 6.606, 21.876], [3.444, 10.104, 18.03], [3.894, 6.984, 11.421], [5.336, 7.711, 12.454], [1.761, 5.422, 15.286], [4.249, 5.042, 16.13], [0.612, 6.06, 13.546], [6.186, 10.121, 18.151], [4.239, 8.974, 13.563], [2.283, 8.897, 15.999], [6.763, 1.342, 19.808], [1.902, 1.259, 16.534], [5.486, 4.614, 14.59], [7.402, 2.227, 14.165], [1.295, 6.666, 17.863], [2.805, 6.889, 16.322], [5.29, 10.008, 15.09], [9.698, 9.283, 15.278], [6.34, 3.065, 18.072], [3.129, 0.924, 13.013], [10.375, 8.259, 18.373], [2.433, 9.638, 12.634]]}, "structure_after_r2SCAN": {"cell_angstrom": [10.5, 10.5, 29.0], "elements": "Si O Si O Si O Si Si O O O Si O Si O O O Si O O O O Si O Si O O O O Si O O O O O O Si Si Si Si Si O O O O O Si O O O O O O O O O Si O O O Si Si O O O Si O Si O O Si Si O O Hf Hf O O Hf O Hf O O O O Hf Hf O Hf O Hf O O Hf O O O O O Hf O Hf O O O O Hf O O O O Hf O O Hf O O Hf Hf O O Hf O Hf Hf O Hf O O O Hf O O O Hf O O O O O O Hf Hf O O O Sc O O Sc O O O O O Sc Zr O Sc Zr O O O Sc Sc", "tags": "010100001111110111111101100110010010111010000111100000100001010011010010121221122121122112221112211121211111221211112211122212121221221222121222111111111111111111111", "positions_angstrom": [[3.743, 9.258, 7.404], [3.74, 3.49, 13.824], [0.996, 9.025, 6.562], [1.945, 2.553, 9.467], [5.669, 6.847, 7.57], [3.729, 0.395, 7.617], [1.188, 6.043, 6.243], [9.689, 3.949, 6.012], [8.89, 9.246, 12.64], [3.967, 2.573, 11.253], [9.123, 2.187, 13.162], [8.732, 1.326, 9.454], [1.634, 7.056, 10.022], [0.554, 2.973, 10.291], [6.398, 7.084, 8.995], [6.48, 9.266, 11.671], [5.577, 1.661, 13.183], [7.544, 5.563, 12.638], [0.338, 4.57, 10.016], [8.546, 0.311, 10.67], [6.34, 6.409, 13.453], [0.932, 2.436, 11.767], [3.985, 4.706, 6.364], [0.466, 0.386, 13.362], [8.328, 10.532, 15.763], [5.349, 4.508, 5.439], [6.988, 3.467, 7.272], [9.459, 2.582, 10.172], [6.994, 0.212, 14.851], [10.188, 5.199, 8.677], [9.614, 4.097, 7.639], [0.707, 8.275, 13.402], [8.946, 6.193, 8.962], [3.477, 3.138, 6.603], [1.87, 5.57, 12.107], [4.702, 2.614, 8.684], [4.071, 2.214, 12.816], [8.017, 9.43, 11.285], [3.485, 3.124, 9.795], [4.295, 1.884, 7.3], [0.213, 2.084, 13.173], [2.595, 9.152, 6.255], [4.532, 5.652, 7.615], [8.241, 4.316, 5.306], [0.747, 9.041, 8.173], [3.244, 4.723, 9.924], [2.683, 6.023, 10.778], [8.447, 8.323, 10.189], [9.05, 5.759, 13.154], [8.18, 1.117, 6.268], [0.695, 7.567, 5.896], [9.844, 1.242, 8.277], [0.072, 10.287, 6.074], [0.232, 5.026, 5.425], [1.692, 9.56, 10.754], [2.716, 5.594, 5.839], [6.854, 4.629, 6.121], [5.634, 1.477, 6.488], [7.288, 1.22, 8.679], [6.929, 4.057, 12.75], [9.772, 1.103, 6.626], [10.11, 9.467, 13.63], [5.046, 8.304, 7.067], [3.22, 8.6, 8.797], [7.337, 6.142, 11.133], [7.792, 6.914, 9.79], [6.85, 6.189, 6.631], [1.739, 8.59, 9.459], [0.929, 5.877, 7.854], [10.278, 2.436, 5.828], [1.811, 10.726, 16.393], [7.044, 1.832, 7.183], [0.866, 3.191, 14.164], [2.43, 3.615, 21.167], [4.73, 1.878, 17.78], [1.181, 7.107, 22.754], [5.284, 5.362, 23.178], [4.397, 1.393, 15.811], [1.884, 10.647, 19.225], [0.035, 5.358, 23.18], [1.182, 3.609, 22.754], [3.486, 1.88, 19.477], [7.68, 3.609, 21.168], [6.323, 5.332, 19.286], [8.822, 3.808, 17.552], [9.093, 8.857, 21.65], [6.432, 3.61, 22.754], [8.225, 9.952, 17.269], [2.143, 3.676, 19.035], [0.037, 8.858, 23.174], [3.844, 8.861, 21.649], [4.959, 10.611, 21.364], [3.563, 5.324, 19.438], [4.802, 5.356, 17.775], [0.476, 10.536, 17.419], [0.037, 1.86, 23.177], [7.678, 7.112, 21.167], [8.906, 1.55, 15.877], [8.749, 7.036, 17.546], [4.813, 8.793, 17.864], [2.478, 5.363, 23.126], [7.378, 7.092, 19.058], [-0.293, 7.106, 21.364], [3.308, 3.565, 17.385], [3.489, 8.886, 19.515], [6.646, 3.644, 15.246], [7.315, 10.579, 19.065], [0.925, 8.868, 19.338], [-0.291, 3.61, 21.364], [2.428, 10.609, 21.166], [4.55, 8.87, 15.846], [9.094, 5.358, 21.651], [1.0, 5.414, 19.296], [3.373, 7.175, 17.57], [2.292, 3.839, 15.434], [6.264, 8.807, 19.363], [7.729, 1.863, 23.125], [1.18, 10.608, 22.751], [-0.375, 2.194, 17.426], [0.959, 2.006, 19.058], [0.808, 3.95, 17.171], [9.094, 1.86, 21.65], [5.286, 1.86, 23.179], [6.43, 7.11, 22.753], [7.375, 3.569, 19.02], [2.479, 8.86, 23.124], [2.065, 7.206, 19.102], [2.478, 1.861, 23.119], [8.826, 1.719, 19.132], [7.726, 5.361, 23.122], [3.844, 5.361, 21.65], [8.848, 5.393, 19.552], [7.729, 8.86, 23.126], [7.678, 10.611, 21.168], [10.017, 5.485, 17.89], [4.958, 3.61, 21.365], [2.429, 7.11, 21.167], [5.287, 8.862, 23.177], [8.788, 8.872, 19.528], [-0.295, 10.609, 21.364], [5.911, 7.072, 17.561], [3.846, 1.86, 21.648], [6.432, 10.61, 22.755], [4.958, 7.112, 21.363], [3.001, 10.56, 17.558], [4.008, 6.829, 11.21], [5.312, 7.774, 12.218], [1.587, 5.767, 15.019], [4.11, 5.403, 15.742], [0.504, 6.126, 13.303], [5.727, 10.603, 17.713], [4.008, 8.908, 13.244], [1.977, 9.496, 15.39], [6.281, 1.858, 19.338], [1.54, 1.78, 16.094], [5.381, 4.77, 14.323], [7.335, 2.383, 13.99], [0.835, 7.196, 17.333], [2.547, 7.447, 15.775], [4.842, 10.42, 14.6], [9.453, 9.514, 15.124], [5.833, 3.585, 17.632], [3.222, 0.902, 13.268], [9.918, 8.734, 17.849], [2.265, 9.698, 12.614]]}, "run_times": ["melt and quench of 2 cells with the learned potential PET-MAD, 64 runs (165 atoms): 1,986 to 4,777 s each on 4 vCPUs (AMD EPYC, Intel Xeon).", "r²SCAN relaxation, 128 runs (165 atoms): 116 to 967 s each on 16 vCPUs (AMD EPYC, Intel Xeon).", "HSE06 single point, 4 runs (165 atoms): 430 to 681 s each on 16 vCPUs (AMD EPYC)."]}